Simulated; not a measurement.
{"formula": "Ag3SbTe4", "space_group": "Pmn2_1", "property": "lattice thermal conductivity", "of": {"temperature_K": 600}, "method": {"name": "the phonons' Boltzmann equation with three-phonon, four-phonon and isotope scattering but none by electrons, and wave-like tunnelling between branches, on forces from r²SCAN+rVV10", "program": "The DFT code, phono3py 4.13 and FourPhonon 1.3, with our own scripts for the force constants", "known_error": "In our tests near 300 K, some in PBEsol, crystals that were too anharmonic for this method or had imaginary modes came out at 0.3 to 4 times the measured value."}, "notes": ["The crystal is taken as perfectly ordered, and any mixing of its elements on one kind of site, as in a solid solution, would usually lower the conductivity, and greatly if their masses differ widely.", "An element's sites are numbered in the order in which the structure lists them.", "The supercells' electrons are smeared by 0.2 eV, which weakens any anomaly that comes from the Fermi surface.", "Wavevectors q are in the reciprocal axes of the conventional cell.", "The values leave out spin–orbit coupling.", "The remaining notes are on the crystal's structure and ground state.", "r²SCAN+rVV10 puts Cu's and Ag's filled d levels too high, so such a compound's gap is typically 0.6 to 1.1 eV too narrow, and can close."], "caution": "Some of these results are doubtful; see the notes after them.", "structure": {"cell": {"a": 8.965, "b": 7.778, "c": 7.442}, "sites": [["Ag", "2a", 0, 0.1513, 0], ["Ag", "4b", 0.2416, 0.3201, 0.47], ["Sb", "2a", 0, 0.8327, 0.4846], ["Te", "2a", 0, 0.1611, 0.6236], ["Te", "2a", 0, 0.814, 0.1122], ["Te", "4b", 0.249, 0.343, 0.1025]], "relaxed_in": "r²SCAN+rVV10", "starting_structure": "a calculated one from the Alexandria database"}, "values": {"conductivity_W_per_m_K": null}, "ground_state": {"method": "r²SCAN+rVV10", "program": "dft", "energy_above_hull_meV_per_atom": 83, "magnetic_order": "none"}, "notes_on_the_results": {"notes": ["The conductivity isn't settled, since in displacements as large as thermal motion's at 600 K the cubic forces are 38.6% of the harmonic ones, and we trust force constants of the lattice at rest only up to 30%. The fitted force constants give no imaginary phonon.", "Its phonons' widths are on average 23.6% of their frequencies, counting none as over 100%, where we trust this perturbation theory only up to 8%. Without four-phonon scattering, whose calculated rates are unsure once they are so high, the mean width would be 11.5%. The solution itself came to 0.26 W/(m K), as a mean over directions. That and the figures below may be far off, and count as no values. In our tests, crystals that were too anharmonic mostly came out at 0.4 to 0.9 times their measured conductivities, but CuI at 4 times. The force constants were fitted to the forces in 86 randomly displaced supercells, without the long-range forces of Born charges, which need a gap.", "By direction, the solution came to 0.27 W/(m K) along a, 0.24 along b and 0.27 along c.", "In r²SCAN+rVV10 the crystal has no gap, or one of under 0.1 eV. Heat that electrons carry, which is most of a good metal's, is left out, and so is their scattering of phonons. In our test, InAs, InSb and black phosphorus, whose calculated gaps are under 0.1 eV, came within 13% of their measured conductivities. Cu, TiC and θ-TaN came within 15% of the lattice's part in published calculations that have that scattering, but W was 4 times as high. Al was about 2 to 3.5 times as high as published even without it. TiN, HfN, TaC and NbC, which were checked for their high values, were 4 to 9 times as high as published lattice parts.", "The heat capacity is 1.27 MJ/(m³ K). In displacements as large as classical thermal motion's, the cubic forces are 39% of the harmonic ones. The strongest bonds set that figure, which says little of a loosely held atom. Over all the modes, most of which carry little heat, the phonons' widths are on average 23.6% of their frequencies, and would be 11.5% without four-phonon scattering. Four-phonon collisions make 40% of the scattering of those that carry the heat.", "Half of the heat is carried by phonons below 20 cm⁻¹, and nine tenths below 71, in a spectrum that reaches 186 and whose widest gap runs from 151 to 173. Half is carried by free paths of over 2.0 nm, in modes that hold 1.0% of the heat capacity. Half is carried by phonons that are faster than 1.2 km/s, and half by those that live longer than 1.4 ps. These medians follow whichever modes still carry the heat, so more scattering can raise them.", "By frequency, in steps of 10 cm⁻¹ from zero, the shares of the heat are 19, 30, 9, 6, 5, 8, 11 and 7%, with 4% above 80. By branch, counted from the lowest at each wavevector, the first 6 carry 19, 24, 4, 5, 1 and 2%, and the other 42 together 45%.", "These are the 8 modes with the largest shares of the heat on this mesh of 441 wavevectors, each with its number of equivalent wavevectors, its frequency, speed and lifetime, and their joint share: branch 4 at q = (0, 1/7, 0), ×2, 18 cm⁻¹, 2.8 km/s, 7.0 ps, 4.1%; branch 2 at q = (0, 0, 1/9), ×2, 6 cm⁻¹, 1.2 km/s, 41 ps, 3.5%; branch 2 at q = (1/7, 0, 1/9), ×4, 11 cm⁻¹, 1.4 km/s, 14 ps, 3.0%; branch 1 at q = (1/7, 0, 0), ×2, 6 cm⁻¹, 1.2 km/s, 33 ps, 3.0%; branch 2 at q = (0, 1/7, 1/9), ×4, 12 cm⁻¹, 1.4 km/s, 12 ps, 2.8%; branch 1 at q = (0, 0, 1/9), ×2, 6 cm⁻¹, 1.1 km/s, 34 ps, 2.4%; branch 2 at q = (1/7, 1/7, 1/9), ×8, 13 cm⁻¹, 1.3 km/s, 7.3 ps, 2.4%; branch 2 at q = (0, 1/7, 0), ×2, 8 cm⁻¹, 1.2 km/s, 20 ps, 2.3%. The modes nearest Γ also stand for the longer waves that the mesh misses, so their shares, and those of the lowest frequencies, depend on the mesh. The four-phonon rates are sampled at random, so the lifetime and share of a mode that is scattered mostly that way can be far off.", "It would be 37% higher without four-phonon scattering, the same with one isotope of each element, and the same by relaxation times, which treat every collision as resisting the flow. Tunnelling between modes gives 61% of it, or 0.16 W/(m K), which is left out of the shares of the heat above. Our own correction for the longest sound waves, which phono3py's mesh samples poorly, gives 6% of the conductivity. In grains of 100 nm, whose walls scatter every phonon, it is 0.25 W/(m K), or 96% as much. That includes 0.16 W/(m K) of tunnelling, which was calculated again with the walls' scattering added to the modes' widths. Of the heat in those grains, tunnelling aside, half is carried below 24 cm⁻¹ and nine tenths below 72, and the lowest three branches carry 43%. With tunnelling, the conductivity within such a grain is 0.26 W/(m K) along a, 0.23 along b and 0.26 along c. Tunnelling isn't calculated again for the mean values without four-phonon scattering and with one isotope of each element, but is held at 0.16 W/(m K).", "By the fitted force constants, the lowest optical mode at Γ is 16 cm⁻¹, moving the atoms mostly along a, with 51% of its kinetic energy on Ag (51% on Ag2) and 47% on Te (23% on Te2 and 19% on Te1); and the lowest mode of the waves that double the cell, at q = (1/2, 1/2, 1/2), is 15 cm⁻¹, with 55% of its kinetic energy on Ag (33% on Ag2 and 22% on Ag1) and 44% on Te (25% on Te3 and 15% on Te2). Under 40 cm⁻¹ the fit can be off by tens of cm⁻¹, and can hide a weak instability. A mode can be low because its atoms are heavy, so these shares needn't show which atom is held most loosely.", "At 600 K its phonons are strongly damped. Heat then also shifts their frequencies, which is left out, and can change the value by a third or more.", "A separate calculation of its harmonic spectrum, by frozen waves, found no imaginary mode at its own wavevectors.", "The remaining notes are on the crystal's structure and ground state.", "Another structure of this formula, one from Alexandria in space group C2/m, lies 60 meV per atom below the crystal.", "Spin–orbit coupling takes the ground state's density of states at the Fermi level from 0.03 to 0.05 per eV per atom."]}, "run_times": {"this_property": ["Drawing of randomly displaced supercells: 2 s on 4 vCPUs (AMD EPYC).", "r²SCAN+rVV10 single point, 90 runs: from 23 s (48 atoms, 18 k-points) to 4.6 min (80 atoms, 12 k-points) on 16 vCPUs, summing to 2.5 h.", "phono3py and FourPhonon, phonon Boltzmann transport with three-phonon scattering and randomly sampled four-phonon processes, after a fit of force constants to given forces (16 atoms, 441 three-phonon q-points): 3.1 min on 16 vCPUs (Intel Xeon).", "Together these used 41 vCPU-hours."]}}